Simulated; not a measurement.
{"formula": "CaCdCl4", "space_group": "P2/m", "property": "spin–orbit splittings at the band edges", "method": {"name": "r²SCAN with spin–orbit coupling", "program": "dft", "known_error": "In our tests on 11 semiconductors with no atom heavier than tellurium, r²SCAN's split-off energies were typically 5% under the measured ones (in Carrier and Wei, arXiv:cond-mat/0403409), while its gaps are usually too narrow, and its spin splittings have had only one test against measurement (Sakano et al., arXiv:1205.3005)."}, "notes": ["The bands, and so the gap, were made self-consistent with spin–orbit coupling, with no atom moved.", "The crystal has an inversion, which with time reversal keeps every level twofold, so no band's spins are split.", "Coordinates of k are in the reciprocal axes of the conventional cell.", "The remaining notes are on the crystal's structure and ground state.", "The gap of a halide in r²SCAN+rVV10 is typically 25 to 35% too narrow, by our tests."], "caution": "The crystal's structure or ground state is in some doubt; see the notes after the results.", "structure": {"cell": {"a": 6.812, "b": 3.946, "c": 5.82, "beta": 89.8}, "sites": [["Ca", "1a", 0, 0, 0], ["Cd", "1e", 0.5, 0.5, 0], ["Cl", "2m", 0.3428, 0, 0.2439], ["Cl", "2n", 0.1753, 0.5, 0.7513]], "relaxed_in": "r²SCAN+rVV10", "starting_structure": "a calculated one from the Alexandria database"}, "values": {"r²SCAN_gap_without_the_coupling_eV": 4.49, "r²SCAN_gap_with_the_coupling_eV": 4.48, "valence_top_at": "near k = (0, 0.08, 0)", "conduction_bottom_at": "Γ", "valence_spin_splitting_meV": 0, "valence_spin_splitting_coefficient_α_eV_Å": 0, "conduction_spin_splitting_meV": 0, "conduction_spin_splitting_coefficient_α_eV_Å": 0}, "ground_state": {"method": "r²SCAN+rVV10", "program": "dft", "energy_above_hull_meV_per_atom": 29, "magnetic_order": "none"}, "notes_on_the_results": {"notes": ["Without the coupling, neither edge is a threefold level that lies clear of the other bands, so no split-off energy is given.", "The remaining notes are on the crystal's structure and ground state.", "The crystal's relaxation moved far from the starting structure."]}, "run_times": {"this_property": ["r²SCAN single point, 2 runs (6 atoms): 13 s (60 k-points) and 25 s (240 k-points) on 4 vCPUs (Intel Xeon).", "r²SCAN single point with band energies, 2 runs (6 atoms, 60 k-points): 5 s (bands at 35 k-points) and 8 s (bands at 131 k-points) on 4 vCPUs (Intel Xeon).", "r²SCAN+SOC single point with band energies (6 atoms, 60 k-points, with a search for the band edges over many further k-points): 10 s on 16 vCPUs (Intel Xeon).", "Together these used 6.1 vCPU-minutes."]}}